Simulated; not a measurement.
{"formula": "NiRuF6", "space_group": "R-3", "property": "magnetic ground state among collinear orders", "method": {"name": "r²SCAN+U (U = 2.4 eV on Ni)", "program": "dft", "known_error": "On oxides and halides with a U in our tests, it told rightly whether a magnet has a net moment or is an antiferromagnet in 158 of 184, missed measured ordered moments by 0.3 μB on average, and gave an order to 10 of 11 that really have none. Its competing phases and elements may have used one too. Put on one zero, their energies agreed within 0.13 meV per atom in nine of ten, but about one magnetic run in fifty ended in another state."}, "notes": ["The moments are spins alone, and a site's is that within a sphere whose radius is about 0.4 of its atom's shortest bond. That holds only a third to three quarters of a 4d or 5d ion's spin."], "caution": "Some of these results are doubtful; see the notes after them.", "structure": {"cell": {"a": 4.946, "c": 13.698}, "sites": [["Ni", "3a", 0, 0, 0], ["Ru", "3b", 0, 0, 0.5], ["F", "18f", 0.009, 0.3608, 0.2492]], "relaxed_in": "r²SCAN+U (U = 2.4 eV on Ni)", "starting_structure": "a calculated one, made by putting other elements into a structure from the Materials Project or the Crystallography Open Database and relaxing it with the learned potential PET-OMat"}, "values": {"magnetic_order": "antiferromagnetic", "kind_of_order_is_decided_in_this_method": true, "net_moment_μB_per_formula_unit": 0.0, "site_moments_μB": {"Ni": [1.73, -1.73], "Ru": [1.17, -1.17], "F": [0.05, -0.05]}, "list_of_orders_from_another_structure_or_filling": [{"order": "the ground state's order (spins opposed in 2/3 of the Ni–Ru pairs at 3.66 Å and 2/3 of the Ni–Ni pairs at 5.38 Å)", "energy_meV_per_magnetic_atom": -79}, {"order": "spins opposed in half of the Ni–Ru pairs at 3.66 Å and 2/3 of the Ni–Ni pairs at 5.38 Å", "energy_meV_per_magnetic_atom": -77}, {"order": "spins opposed in 1/3 of the Ni–Ru pairs at 3.66 Å and 2/3 of the Ni–Ni pairs at 5.38 Å", "energy_meV_per_magnetic_atom": -75}, {"order": "Ni opposed to Ru (spins opposed in all of the Ni–Ru pairs at 3.66 Å and none of the Ni–Ni pairs at 5.38 Å)", "energy_meV_per_magnetic_atom": -16.1}, {"order": "parallel spins", "energy_meV_per_magnetic_atom": 0}]}, "ground_state": {"method": "r²SCAN+U", "program": "dft", "energy_above_hull_meV_per_atom": 0}, "notes_on_the_results": {"notes": ["By their coarse meshes of k-points, the list's energies can be several meV off.", "Spins are opposed in 2/3 of the Ni–Ru pairs at 3.66 Å and in 2/3 of the Ni–Ni pairs at 4.95 Å. The spins form alternating (110) layers, 2.5 Å apart.", "This is the lowest state found from 17 collinear starts. The list's distances and energies, per Ni or Ru atom, are from rougher runs with fewer k-points, on the structure to which parallel spins first relaxed. With the two compared states relaxed and with the full k-points, this state lies 12.6 meV per Ni or Ru atom below parallel spins. The list leaves out further states, from −73 up. In the list, the states at −16.1 and 0 are metals.", "The starting structure's symmetry leaves electrons in a partly filled degenerate level, which this order's lower symmetry splits. Parallel spins weren't found with the same distortion, so the small difference between the two may hold more than a coupling of the spins.", "In its magnetic order, a distortion strains the crystal by up to 0.8% and shifts atoms by up to 0.02 Å, which is averaged out in the structure that is given. Before that averaging, Ni has 6 F (2 at 1.98, 2 at 2.00 and 2 at 2.01 Å); Ru has 6 F (2 at 1.91, 2 at 1.92 and 2 at 1.94 Å).", "The list is from before parallel spins gained 75 meV per Ni or Ru atom, so its differences hold much of that gain, and aren't couplings of the spins.", "The crystal has moments on Ru, which has no U, and in our tests on such compounds the gap in r²SCAN+U was typically a third of HSE06's.", "The ground state leaves out spin–orbit coupling, which is strong on Ru, and can change or remove the moments, and with them the order and any gap."]}}